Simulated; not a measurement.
{"formula": "Ni8PtP2", "space_group": "Cm", "property": "optical response and colour of a metal", "method": {"name": "r²SCAN", "program": "dft", "known_error": "In our tests on 21 metals, its reflectance near 633 nm missed the measured one by 4 percentage points in the median, but by 19 to 28 in copper, TiN and AuAl₂, and in an earlier test by 38 in VN."}, "notes": ["The spectrum is that of independent particles, without local fields or spin–orbit coupling. The free electrons' damping isn't calculated, but taken as 0.1 eV. The transitions between bands are smeared by 0.1 eV, and their lifetimes, which would smooth peaks and dips, are left out.", "A reflectance is a flat surface's at normal incidence, and the colour is that of its mirror reflection in daylight. They and ε are means over polarisations. The film is free-standing and has that mean ε, and the sunlight is AM1.5G. The sphere is far smaller than the wavelength, and a value for a range is a mean over photon energy.", "The lowest plasmon is taken as the first energy at which ε₁ rises through zero with an ε₂ under 2, or under 5 if that zero is sharp. The strongest peak of energy loss can lie far higher. Over 8 eV ε₁ often grazes zero, so the plasmon can be many eV wide, and another zero could have counted. Its energy hasn't been tested against measurement."], "values": {"unscreened_plasma_energy_of_free_electrons_eV": 2.66, "least_unscreened_plasma_energy_over_polarisations_eV": 2.12, "polarisation_of_plasmon_and_onset": "in the direction in which the crystal conducts best", "lowest_plasmon_eV": 18.15, "interband_onset_eV": null, "reflectance_percent": {"450 nm": 52, "550 nm": 57, "633 nm": 61, "650 nm": 62}, "permittivity_at_633_nm": {"ε1": -6.8, "ε2": 20}, "interband_ε2": {"0.5 eV": 123, "0.75 eV": 72, "1 eV": 47, "1.25 eV": 36, "1.5 eV": 30, "2 eV": 19, "3 eV": 11, "5 eV": 6.5}, "plasmonic_quality_−ε1/ε2_at_633_nm": 0.34, "colour_CIELAB": {"L*": 80, "a*": 1, "b*": 5, "C*": 5}, "sunlight_absorbed_by_an_opaque_piece_percent": 37, "daylight_through_a_10_nm_film_percent": 25, "width_of_hyperbolic_range_eV": 0.0, "absorption_of_a_small_sphere_in_water_um2_per_um3": {"400 to 700 nm": 18, "700 to 1350 nm": 4.2}, "mean_interband_ε2_from_800_to_2500_nm": 56}, "structure": {"cell": {"a": 6.031, "b": 11.584, "c": 4.254, "beta": 123.49}, "sites": [["Ni", "2a", 0, 0, 0], ["Ni", "2a", 0.2155, 0, 0.6766], ["Ni", "4b", 0.0916, 0.3844, 0.7249], ["Ni", "4b", 0.4004, 0.1955, 0.0711], ["Ni", "4b", 0.4208, 0.3168, 0.5808], ["Pt", "2a", 0.6755, 0, 0.2823], ["P", "4b", 0.1694, 0.1578, 0.3407]], "relaxed_in": "r²SCAN", "starting_structure": "a calculated one from the Alexandria database"}, "ground_state": {"method": "r²SCAN", "program": "dft", "energy_above_hull_meV_per_atom": 107, "magnetic_order": "none"}, "notes_on_the_results": {"notes": ["The free electrons' plasma energy is 2.66 eV (3.4 at 6° from c, 2.2 along b and 2.1 nearly perpendicular to the bc plane). The plasmon is given for light polarised in the direction in which the crystal conducts best. That polarisation's ε₁ first rises through zero at 5.42 eV, but with an ε₂ of 5.7 that is too damped to count as a plasmon. The lowest zero that is sharp, or has little loss, is the plasmon at 18.15 eV.", "For light polarised in the direction in which the crystal conducts best, the ε₂ of the transitions between bands is already over 1 at 0.3 eV, the lowest energy that is looked at, so no onset is given. A clear window, in which it stays under 1 just above the plasmon, is looked for only where the plasmon lies under 5 eV.", "The absorption of a small sphere of it in water has no strong, clear peak between 0.5 and 5 eV, but rises to 75 μm² per μm³ by 5 eV. The sphere's plasmon needs ε₁ near −3.5 and a small ε₂.", "From 5.36 eV to 8 eV, the highest that is looked at, ε₁ is negative for one polarisation and positive for another, and that is the widest of several such stretches. But to count as hyperbolic it has to be larger in size than ε₂ in both, and no such range is 0.05 eV wide. Within that stretch it comes nearest at 6.32 eV, where ε is −0.76 + 5.7i at 10° from a and 0.91 + 6.5i nearly perpendicular to the ab plane."]}, "run_times": {"this_property": ["r²SCAN single point with independent-particle optics (11 atoms, 480 k-points, 174 bands, k·p interpolation between the k-points): 83 s on 16 vCPUs (AMD EPYC)."]}}